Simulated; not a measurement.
{"title": "A matched pair for the selective deposition of HfO₂: Hf(NMe₂)₄, with BuSH as the inhibitor, on W(110) and on ZnO", "precursor": "Hf(NMe₂)₄ [tetrakis(dimethylamido)hafnium]", "inhibitor": "BuSH [butanethiol]", "co-reactant": "H₂O [water]", "series": ["Selective deposition: Hf(NMe₂)₄ [tetrakis(dimethylamido)hafnium], after BuSH [butanethiol], on two surfaces. The first is bare W(110), and the second is each member in turn"], "method": "Plane-wave PAW DFT, on periodic slabs. Learned potentials quenched any glass and proposed the poses and paths, and r²SCAN+rVV10 refined the lowest, so it gives the structures, bond lengths and charges. The other functionals' energies are single points on those structures, with hybrids only where the slab has a gap. A lower pose or path may exist, and only a few sorts of first reaction were searched. On a layer those were up to three sorts at what is left of the surface, and one attack on the inhibitor.", "known_errors": "Such calculations failed our test of whether they predict a measured selectivity. A kinetic rule, which we fixed beforehand, turned their energies into a call of growth on one surface, on the other, or with no selectivity. It was right for 22 of 50 published cases (44%), where always saying “no selectivity” is right for 25. Of the 25 selective cases it got 6 and had 3 backwards, and it called 9 of the other 25 selective. Where all the functionals agreed it was right for 19 of 38. On 24 further cases it got 11, as does that same guess. This tests the slabs, the energies and that rule together, and says nothing of any one energy's accuracy. The simpler comparisons of rates that are given here weren't tested themselves, and neither they nor the methods' agreement should be read as a forecast of whether or where a film grows. Each surface is one small, ideal patch, which is taken to stay as it is. A rate is that of the most reactive site that was found, however scarce, so a face with few such sites can seem as reactive as one with many. Steps, grain boundaries, dirt, later reactions, the precursor's decomposition in the gas and the growth of nuclei are left out, so a ratio of first steps' rates isn't a film's selectivity. This method's transition states missed our check against measurements: r²SCAN+rVV10 put 18 of 19, mostly of small molecules on silicon and metals, lower against the gas than experiments do, and was off by 0.38 eV on average (76% of their mean size, or 3.7 decades in a rate at 250 °C), and rev-vdW-DF2 by 0.30 eV (59%). A second check judged r²SCAN+rVV10's mean errors by pass marks that we fixed beforehand. Its measurements are mostly of small molecules, and its desorptions mostly of weakly bound ones, near 200 K. The 55 free-energy barriers to desorption from metals were 22% off, mostly too high, which passes, but is no better than guessing one value for all (rev-vdW-DF2 was 30% off, mostly too low, and misses). Without Au and Ag r²SCAN+rVV10's error is 32%, which would miss. The 31 on bare oxides and graphite were 18% off, which passes (rev-vdW-DF2 was 29% off, and misses). The 20 prefactors of desorption were 1.5 decades off, mostly too high, which only just passes, but is no better than guessing one value for all. The 16 free-energy barriers to a first reaction on metals were 26% off, mostly too low, which misses (rev-vdW-DF2 was 26% off, mostly too low, and misses). The 14 free-energy barriers to a layer's decomposition on metals were 51% off, mostly too high, which misses, and is no better than guessing one value for all (rev-vdW-DF2 was 50% off, and misses). The worst was four times too high, in a perfect layer that left its fragments no free site, and 3 more layers gave no value. The 10 chances that a precursor reacts at a collision were 4.2 decades off, too high in 8, which misses, and is no better than guessing one value for all (rev-vdW-DF2 was 4.0 decades off, too high in 8, and misses). About half of those references are our estimates from the dose that saturates a face, whereas the calculation is for its best site. The 12 chances that H₂ or CH₄ reacts at a collision with a metal were 1.6 decades off, too high in 12, which passes (rev-vdW-DF2 was 1.0 decades off, too high in 10, and passes). The 43 full layers' densities were 27% off, which misses. On metals the outcome was right for 42 of 43 molecules that react on heating, and 18 of 27 that leave whole, which misses. Another 5 of its slowest cases hadn't ended. No rate was checked for a precursor of Mo, Ru or Hf, on a native oxide, or for any precursor on a layer.", "definitions": "Energies are electronic ones, in eV, with no zero-point term. A binding energy, a top and a reaction energy count from the surface and the molecule apart, and are negative where they lie lower. A reaction's top is its highest saddle, or what stands in for one, and its products may lie higher still. Its barrier is that top above the whole molecule's bound state, as it's given. No barrier was searched between that state and the gas or a path's start, so the desorption barrier is taken as the binding's size. A reaction's values are those of the site where its path was followed, and its product may lie lower at another. A table of the fastest reaction's rates takes each method's own fastest at each temperature. But on a layer each reaction's way in from the gas was followed too, and gives the top where it's the harder step. A layer's loss counts from the intact layer, with any co-reactant apart. It's that of one of the better-held molecules, so a weaker one may go sooner, and the last ones later. A method that has no value for it is given r²SCAN+rVV10's in the fates. Those and the uptakes are a freshly dosed layer's, before any co-reactant. A star marks what is bound to the surface, and ·H a molecule or ligand that has taken up a hydrogen.", "rates": {"about": "Rates are by transition-state theory, from each named method's energies on r²SCAN+rVV10's structures, with a value for each temperature. The spread is the range of the methods' logarithms. rev-vdW-DF2 and optB88-vdW are close kin, so their agreement shows little. Gases are ideal, with their translation, rigid rotation, symmetry number and spin. Calculated vibrations are r²SCAN+rVV10's harmonic ones, of the whole molecule and of the surface's light atoms that it engages. A small imaginary one counts as real, and any under 50 cm⁻¹ is raised to that. Estimated vibrations come from a rule of ours, which turns a gas's rigid motions into soft vibrations and is fitted to calculated ones, so their prefactors are only typical ones. On 919 calculated states, most of them outside that fit, it misses the free energy's thermal part by 12% on average (about 13-fold in a rate at 280 °C), and by far more with bulky ligands, so it's shifted to match a like calculated state where there is one. For a bulky precursor that is bonded or reacting on an insulator's layer, that shift instead comes from fits of ours to how tightly its structure is held, made on about 4,000 calculated states. With each face left out in turn, they miss those states' thermal part by 5% on average (about threefold in a rate at 250 °C). They're less sure in the most crowded states, and at a top that is no saddle. On a conductor's layer the same fits are used, and are less sure, since they were made on insulators. They're corrected there by half of their mean miss on the clean face, for that precursor or else for others. Every site is taken to cover 0.2 nm², to match the calculated one, to ignore its neighbours and to trap each molecule that strikes it while it's empty. Desorption follows from that by detailed balance. “At once” marks a constant over kT/h, about 10¹³ s⁻¹, where this theory fails and no spread is given. A reaction's rate is how fast an unreacted site is converted for good, if that were its only reaction. A product can fall back until its by-product leaves, or until a further step uses it up, which is assumed to take a second. Only the time that a site spends unreacted is counted, so a rate can exceed that step's. A reaction with no barrier, whose product lies below the bound molecule, is taken straight from the gas, with no wait as that molecule, so its rate is an upper limit. A layer's group that leaves as a molecule counts as lost only once it's in the gas. An H atom that splits off an arriving molecule on a metal is assumed not to return. The rate includes the wait for a molecule, so it can't exceed the collisions, and methods that all reach that limit may still differ on the barrier. Tunnelling, other conformers and a weakly bound molecule's free gliding are left out, so the spread isn't the whole error. These are single steps on an ideal face, and not rates of growth.", "celsius": [150, 250, 350], "pressures_Pa": {"inhibitor": 100, "co-reactant": 100}}, "surfaces": {"W(110)": {"is": "bare W(110)", "work_function_eV": {"r²SCAN+rVV10": 4.99}}, "ZnO": {"is": "hydroxylated wurtzite ZnO(0001), with 5.6 bridging OH per nm²", "note": "The slab is undoped, so the field of the crystal's spontaneous polarisation isn't screened by carriers.", "slab's_band_edges_from_the_vacuum_eV": {"r²SCAN+rVV10": {"highest_filled": -4.23, "lowest_empty": -2.67}, "HSE06-D3(BJ)": {"highest_filled": -4.99, "lowest_empty": -2.13}}}}, "precursor_on_the_clean_surfaces": {"W(110)": {"cell": "1.13 nm², 64 atoms before the gas, 3×3 k-points and 510 eV", "whole_molecule": {"held_by": "3 bonds between its Hf and the face's W and 3 bonds between its N and the face's W", "shortest_distances_Å": {"its Hf to the face's W": 2.97, "its N to the face's W": 2.3}, "its_most_stretched_bond": "Hf–N, by 7%", "bader_charge_of_the_bound_molecule_e": -0.37, "binding_energy_eV": {"r²SCAN+rVV10": -4.02, "rev-vdW-DF2": -3.41, "optB88-vdW": -3.36, "spread": "0.66 eV (16%)"}, "vibrations": "calculated", "desorption": {"log10_prefactor_per_second_at_250_C": 23.8, "log10_rate_constant_per_second": {"r²SCAN+rVV10": [-23.7, -14.6, -8.5], "rev-vdW-DF2": [-16.6, -3.6], "optB88-vdW": [-15.9, -8.3, -3.2]}}}, "fastest_reaction_by_r²SCAN+rVV10_at_250_C": {"equation": "Hf(NMe₂)₄ → C₈H₂₃HfN₄* + H*, by C–H scission", "sort": "scission of one of its C–H bonds", "lengths_at_its_top_Å": {"C–H, parting": 1.48}, "bader_charge_of_the_gas's_atoms_at_its_end_e": -1.24, "reaction_energy_eV": {"r²SCAN+rVV10": -4.89, "rev-vdW-DF2": -4.13, "optB88-vdW": -3.96, "spread": "0.93 eV (19%)"}, "vibrations": "calculated", "log10_prefactor_per_second_at_250_C": 13.2}, "other_reactions": [{"equation": "Hf(NMe₂)₄ → Hf(NMe₂)₃* + NMe₂*", "doubts": ["Some of these results are doubtful; see the notes after them."], "r²SCAN+rVV10": {"reaction_energy_eV": -4.24}, "notes_on_the_results": {"doubts": ["At 250 °C its product mostly falls back.", "One of its bonds parts where no saddle was located, so its saddle is that of another stage."]}}]}, "ZnO": {"cell": "1.08 nm², 114 atoms before the gas, 1×1 k-points and 540 eV", "doubts": ["Some of these results are doubtful; see the notes after them."], "whole_molecule": {"held_by": "2 bonds between its Hf and the face's O and 2 bonds between its N and the face's Zn", "shortest_distances_Å": {"its Hf to the face's O": 2.11, "its N to the face's Zn": 2.06}, "its_most_stretched_bond": "Hf–N, by 16%", "bader_charge_of_the_bound_molecule_e": 0.08, "binding_energy_eV": {"r²SCAN+rVV10": -3.54, "rev-vdW-DF2": -2.85, "optB88-vdW": -3.28, "HSE06-D3(BJ)": -3.5, "spread": "0.69 eV (19%)"}, "vibrations": "calculated", "desorption": {"log10_prefactor_per_second_at_250_C": 23.8, "log10_rate_constant_per_second": {"r²SCAN+rVV10": [-17.0, -9.1, -3.9], "rev-vdW-DF2": [-2.5, 1.7], "optB88-vdW": [-13.9, -6.6, -1.8], "HSE06-D3(BJ)": [-16.5, -8.7, -3.5]}}}, "fastest_reaction_by_r²SCAN+rVV10_at_250_C": {"equation": "O–H* + Hf(NMe₂)₄ → O–Hf(NMe₂)₃* + HNMe₂", "doubts": ["Some of these results are doubtful; see the notes after them."], "sort": "exchange of its NMe₂ with the face's O–H", "lengths_at_its_top_Å": {"O–H, parting": 0.97, "H–N, forming": 2.2, "Hf–O, forming": 2.16}, "reaction_energy_with_the_by_product_in_the_gas_eV": {"r²SCAN+rVV10": -2.77, "rev-vdW-DF2": -2.45, "optB88-vdW": -2.69, "HSE06-D3(BJ)": -2.85, "spread": "0.40 eV (14%)"}, "the_same_with_the_product_settled_to_a_lower_form_which_the_rates_do_not_use_eV": {"r²SCAN+rVV10": -3.51, "rev-vdW-DF2": -3.1, "optB88-vdW": -3.37, "HSE06-D3(BJ)": -3.63, "spread": "0.53 eV (15%)"}, "desorption_barrier_of_the_by_product_eV": {"r²SCAN+rVV10": 0.93, "rev-vdW-DF2": 0.75, "optB88-vdW": 0.91, "HSE06-D3(BJ)": 0.93, "spread": "0.18 eV (19%)"}, "vibrations": "calculated", "log10_prefactor_per_second_at_250_C": 12.4, "notes_on_the_results": {"doubts": ["On its path the molecule comes near its periodic image, so the values include that contact."]}}, "other_reactions": [{"equation": "Hf(NMe₂)₄ → Hf(NMe₂)₃* + NMe₂*, with further changes of bonds", "doubts": ["Some of these results are doubtful; see the notes after them."], "r²SCAN+rVV10": {"reaction_energy_eV": -4.18}, "notes_on_the_results": {"doubts": ["Its saddle is very loose, or another motion's.", "Bonds other than its own changed too, and the energies include that.", "On its path the molecule comes near its periodic image, so the values include that contact.", "Its reaction energy is that of a lower form of the product, to which no way was calculated."]}}], "notes_on_the_results": {"doubts": ["The face has rearranged under the bound molecule, in that 6 of its Zn–O bonds parted. The binding includes that, and no barrier to it was searched for."]}}}, "inhibitor_on_the_clean_surfaces": {"W(110)": {"cell": "1.13 nm², 64 atoms before the gas, 3×3 k-points and 510 eV", "whole_molecule": {"held_by": "2 bonds between its S and the face's W", "shortest_distances_Å": {"its S to the face's W": 2.42}, "bader_charge_of_the_bound_molecule_e": -0.22, "binding_energy_eV": {"r²SCAN+rVV10": -2.16, "rev-vdW-DF2": -1.87, "optB88-vdW": -1.83, "spread": "0.33 eV (15%)"}, "vibrations": "calculated", "desorption": {"log10_prefactor_per_second_at_250_C": 18.3, "log10_rate_constant_per_second": {"r²SCAN+rVV10": [-6.5, -1.8, 1.4], "rev-vdW-DF2": [-3.0, 1.1, 3.8], "optB88-vdW": [-2.5, 1.5, 4.2], "spread": [4.0, 3.3, 2.8]}}}, "fastest_reaction_by_r²SCAN+rVV10_at_250_C": {"equation": "BuSH → SBu* + H*, by S–H scission", "doubts": ["Some of these results are doubtful; see the notes after them."], "sort": "scission of its S–H bond", "bader_charge_of_the_gas's_atoms_at_its_end_e": -1.09, "reaction_energy_eV": {"r²SCAN+rVV10": -3.86, "rev-vdW-DF2": -3.41, "optB88-vdW": -3.32, "spread": "0.54 eV (14%)"}, "vibrations": "calculated", "notes_on_the_results": {"doubts": ["No barrier was found on the path to its product, so its rate is an upper limit."]}}, "other_reactions": [{"equation": "BuSH → C₄H₉* + S* + H*, in which further bonds part too", "doubts": ["Some of these results are doubtful; see the notes after them."], "r²SCAN+rVV10": {"reaction_energy_eV": -5.55}, "notes_on_the_results": {"doubts": ["Bonds other than its own changed too, and the energies include that.", "A path with a saddle 0.62 eV lower was passed over, for its poorer product or its other stages.", "Its reaction energy is that of a lower form of the product, to which no way was calculated."]}}]}, "ZnO": {"cell": "1.08 nm², 114 atoms before the gas, 1×1 k-points and 540 eV", "doubts": ["Some of these results are doubtful; see the notes after them."], "whole_molecule": {"held_by": "1 bond between its S and the face's Zn", "shortest_distances_Å": {"its S to the face's Zn": 2.54}, "bader_charge_of_the_bound_molecule_e": 0.05, "binding_energy_eV": {"r²SCAN+rVV10": -0.95, "rev-vdW-DF2": -0.64, "optB88-vdW": -0.86, "HSE06-D3(BJ)": -0.9, "ωB97M-V": -0.86, "spread": "0.31 eV (33%)"}, "vibrations": "calculated", "desorption": {"log10_prefactor_per_second_at_250_C": 17.3, "log10_rate_constant_per_second": {"r²SCAN+rVV10": [7.1, 9.1, 10.4], "rev-vdW-DF2": [10.8, 12.1, 12.9], "optB88-vdW": [8.3, 11.2], "HSE06-D3(BJ)": [7.7, 9.6, 10.8], "ωB97M-V": [8.2, 11.1]}}}, "fastest_reaction_by_r²SCAN+rVV10_at_250_C": {"equation": "OH* + BuSH → SBu* + H₂O", "doubts": ["Some of these results are doubtful; see the notes after them."], "sort": "condensation of its S–H with the face's O–H group", "reaction_energy_with_the_by_product_in_the_gas_eV": {"r²SCAN+rVV10": -0.77, "rev-vdW-DF2": -0.61, "optB88-vdW": -0.72, "HSE06-D3(BJ)": -0.95, "ωB97M-V": -0.75, "spread": "0.34 eV (44%)"}, "the_same_with_the_product_settled_to_a_lower_form_which_the_rates_do_not_use_eV": {"r²SCAN+rVV10": -0.98, "rev-vdW-DF2": -0.83, "optB88-vdW": -0.94, "HSE06-D3(BJ)": -1.18, "ωB97M-V": -0.95, "spread": "0.35 eV (36%)"}, "desorption_barrier_of_the_by_product_eV": {"r²SCAN+rVV10": 1.27, "rev-vdW-DF2": 1.18, "optB88-vdW": 1.22, "HSE06-D3(BJ)": 1.24, "ωB97M-V": 1.18, "spread": "0.09 eV (7%)"}, "vibrations": "calculated and estimated", "notes_on_the_results": {"doubts": ["No barrier was found on the path to its product, so its rate is an upper limit."]}}, "other_reactions": [{"equation": "BuSH → SBu* + H*, by S–H scission", "r²SCAN+rVV10": {"reaction_energy_eV": -2.05}, "notes_on_the_results": {"doubts": ["No barrier was found."]}}], "notes_on_the_results": {"doubts": ["The face has rearranged under the bound molecule, in that 4 of its Zn–O bonds parted. The binding includes that, and no barrier to it was searched for."]}}}, "inhibitor_layers": {"W(110)": {"form": "a layer of C₄H₉S from BuSH, held by S–W bonds (BuSH → C₄H₉S* + ½ H₂)", "molecules_in_the_cell": 9, "molecules_per_nm2": 6.1, "height_Å": 8.1, "bonds_to_the_face": {"S–W": {"for_each_molecule": 2.9, "mean_Å": 2.48}}, "share_of_the_face_hidden_from_above": 0.99, "widest_opening_from_above_Å": 0.4, "widest_opening_with_one_missing_Å": 3.0, "loss_by_heat": {"equation": "C₄H₉S* → C₄H₉* + S*", "doubts": ["Some of these results are doubtful; see the notes after them."], "vibrations": "calculated and estimated", "notes_on_the_results": {"doubts": ["By r²SCAN+rVV10 at 250 °C its product mostly falls back, so its rate of crossing is an upper limit on its decomposing by this path.", "In C₄H₉S* → C₄H₉* + S* nothing was followed to the gas. Its products were reached by no joined path, and may still lie far above their lowest places. So the molecule may decompose nearly as fast as it crosses that top.", "Its reaction energy is that of a lower form of the product, to which no way was calculated.", "The layer is crowded, in that its weakest molecule gains 0.6 eV less than a lone one in r²SCAN+rVV10. Any one molecule's loss can relieve that, so a fast loss may only thin the layer."]}}, "loss_by_H₂O": {"equation": "C₄H₉S* + H₂O → BuSH + OH*", "doubts": ["Some of these results are doubtful; see the notes after them."], "note": "In r²SCAN+rVV10 its top is crossed far faster than this, and the rate is set by the escape of what leaves.", "vibrations": "calculated", "notes_on_the_results": {"doubts": ["This is of H₂O's binding. The face has rearranged under the bound molecule, in that 1 of its W–S bonds parted. The binding includes that, and no barrier to it was searched for.", "The layer is crowded, in that its weakest molecule gains 0.6 eV less than a lone one in r²SCAN+rVV10. Any one molecule's loss can relieve that, so a fast loss may only thin the layer."]}}}, "ZnO": {"form": "a layer of C₄H₉S from BuSH, held by S–Zn bonds, in place of some of the face's OH (BuSH + OH* → C₄H₉S* + H₂O)", "molecules_in_the_cell": 8, "molecules_per_nm2": 5.5, "height_Å": 6.4, "bonds_to_the_face": {"S–Zn": {"for_each_molecule": 2.0, "mean_Å": 2.4}}, "share_of_the_face_hidden_from_above": 0.99, "widest_opening_from_above_Å": 0.4, "widest_opening_with_one_missing_Å": 2.3, "loss_by_heat": {"equation": "C₄H₉S* → C₄H₈ + SH*", "reaction_energy_with_the_by_product_in_the_gas_eV": {"r²SCAN+rVV10": 1.39, "rev-vdW-DF2": 1.3, "optB88-vdW": 1.49, "HSE06-D3(BJ)": 1.44, "ωB97M-V": 1.44, "spread": "0.19 eV (14%)"}, "vibrations": "calculated"}}}, "precursor_on_a_full_layer": {"W(110)": {"note": "These take the layer as given, though r²SCAN+rVV10 doesn't show it to stay at 150 or 250 or 350 °C.", "cell": "1.48 nm², with 210 atoms in the slab and its layer, 2×2 k-points and a cutoff of 510 eV", "whole_molecule": {"held_by": "no bond or hydrogen bond, going by distances", "shortest_distances_Å": {"its H to an inhibitor's H": 2.23}, "height_of_its_Hf_above_the_undisturbed_layer's_highest_heavy_atom_Å": 4.3, "bader_charge_of_the_bound_molecule_e": 0.01, "binding_energy_eV": {"r²SCAN+rVV10": -0.49, "rev-vdW-DF2": -0.42, "optB88-vdW": -0.67, "spread": "0.25 eV (51%)"}, "vibrations": "estimated", "desorption": {"log10_rate_constant_per_second": {"r²SCAN+rVV10": ["at once", "at once", "at once"], "rev-vdW-DF2": ["at once", "at once", "at once"], "optB88-vdW": [12.4, "at once", "at once"]}}}}, "ZnO": {"cell": "1.44 nm², with 248 atoms in the slab and its layer, 1×1 k-points and a cutoff of 540 eV", "not_searched": ["The layer leaves no site for exchange of its NMe₂ with the face's O–H."], "whole_molecule": {"held_by": "no bond or hydrogen bond, going by distances", "shortest_distances_Å": {"its Hf to an inhibitor's H": 3.31}, "height_of_its_Hf_above_the_undisturbed_layer's_highest_heavy_atom_Å": 3.9, "bader_charge_of_the_bound_molecule_e": 0.02, "binding_energy_eV": {"r²SCAN+rVV10": -0.56, "rev-vdW-DF2": -0.48, "optB88-vdW": -0.76, "HSE06-D3(BJ)": -0.56, "spread": "0.28 eV (50%)"}, "vibrations": "estimated", "desorption": {"log10_rate_constant_per_second": {"r²SCAN+rVV10": ["at once", "at once", "at once"], "rev-vdW-DF2": ["at once", "at once", "at once"], "optB88-vdW": [11.4, 12.9, "at once"], "HSE06-D3(BJ)": ["at once", "at once", "at once"]}}}}}, "precursor_on_a_layer_with_one_molecule_missing": {"W(110)": {"note": "These take the layer as given, though r²SCAN+rVV10 doesn't show it to stay at 150 or 250 or 350 °C.", "cell": "1.48 nm², with 196 atoms in the slab and its layer, 2×2 k-points and a cutoff of 510 eV", "whole_molecule": {"held_by": "no bond or hydrogen bond, going by distances", "shortest_distances_Å": {"its N to an inhibitor's H": 2.6}, "height_of_its_Hf_above_the_undisturbed_layer's_highest_heavy_atom_Å": 3.1, "bader_charge_of_the_bound_molecule_e": 0.01, "binding_energy_eV": {"r²SCAN+rVV10": -0.66, "rev-vdW-DF2": -0.57, "optB88-vdW": -0.87, "spread": "0.30 eV (45%)"}, "vibrations": "estimated", "desorption": {"log10_rate_constant_per_second": {"r²SCAN+rVV10": [12.6, "at once", "at once"], "rev-vdW-DF2": ["at once", "at once", "at once"], "optB88-vdW": [10.1, 11.8, 13.0]}}}, "fastest_reaction_by_r²SCAN+rVV10_at_250_C": {"equation": "Hf(NMe₂)₄ → C₈H₂₃HfN₄* + H*, by C–H scission", "doubts": ["Its way in between the inhibitors wasn't followed all the way from the gas, and may have a higher point.", "Some of these results are doubtful; see the notes after them."], "sort": "scission of one of its C–H bonds", "lengths_at_its_top_Å": {"C–H, parting": 1.94}, "reaction_energy_eV": {"r²SCAN+rVV10": 0.34, "rev-vdW-DF2": 0.52, "optB88-vdW": 0.22, "spread": "0.30 eV (88%)"}, "vibrations": "estimated", "log10_prefactor_per_second_at_250_C": 8.5, "notes_on_the_results": {"doubts": ["Its saddle wasn't followed down to the reactants and the products.", "Its product has a HfC₈H₂₃N₄ with no bond to the face or the layer. Whether that would stay wasn't calculated.", "The search met a form of the layer that lies 0.20 eV below the one that it was given, and its energies count from that."]}}, "notes_on_the_results": {"doubts": ["The search met a form of the layer that lies 0.20 eV below the one that it was given, and its energies count from that."]}}}, "run_times": {"about": "Measured hours of all the calculations that this pair draws on, most of which other records share. A card is a GPU.", "programs": ["dft", "dft", "PET-MAD-S 1.6.0", "dft-python", "simple-dftd3 1.7"], "r²SCAN+rVV10": {"core_hours": 1904.15}, "rev-vdW-DF2": {"core_hours": 264.63}, "optB88-vdW": {"core_hours": 274.8}, "HSE06-D3(BJ)": {"core_hours": 118.24, "card_hours": 0.01}, "ωB97M-V": {"core_hours": 82.85, "card_hours": 0.01}, "searches, and other runs": {"core_hours": 1059.55, "card_hours": 0.36}}}